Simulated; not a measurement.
{"formula": "NiPt9In2", "space_group": "P4/mmm", "property": "electric field gradients and quadrupole couplings", "method": {"name": "r²SCAN", "program": "our DFT code", "known_error": "These runs use our DFT code's usual PAW data, as the ground state did."}, "notes": ["The gradients are for atoms at rest. Vzz is the tensor's principal value of largest size. A coupling is the size of eQVzz/h, for the isotope's tabulated quadrupole moment Q (Stone, IAEA, INDC(NDS)-0833, 2021). A site's number counts its element's sites in the structure's order.", "Spin–orbit coupling is left out, which can move the gradients at and beside Pt and In. In our tests it moved some heavy elements' by next to nothing, and Bi's in Bi₂Se₃ by over half.", "The remaining notes are on the crystal's structure and ground state.", "r²SCAN can give a metal moments that are too large, or that the real one lacks, and can choose the wrong order."], "caution": "Some of these results are doubtful; see the notes after them.", "values": {"sites": {"Ni": {"Vzz_1e21_V_per_m2": -2.34, "asymmetry": 0.06, "isotope": "61Ni", "quadrupole_coupling_size_MHz": 9.16, "highest_NQR_line_MHz": 4.58}, "Pt1": {"Vzz_1e21_V_per_m2": -6.09, "asymmetry": 0.13, "Vzz_axis": "along c"}, "Pt2": {"Vzz_1e21_V_per_m2": -11.7, "asymmetry": 0.15, "Vzz_axis": "at right angles to c"}, "Pt3": {"Vzz_1e21_V_per_m2": -10.2, "asymmetry": 0.13, "Vzz_axis": "along c"}, "Pt4": {"Vzz_1e21_V_per_m2": -8.4, "asymmetry": 0.03, "Vzz_axis": "at right angles to c"}, "In": {"Vzz_1e21_V_per_m2": -0.79, "asymmetry": 0.45, "isotope": "115In", "quadrupole_coupling_size_MHz": 14.7, "highest_NQR_line_MHz": 2.41}}}, "structure": {"cell": {"a": 3.975, "c": 11.845}, "sites": [["Ni", "1a", 0, 0, 0], ["Pt", "1c", 0.5, 0.5, 0], ["Pt", "2e", 0, 0.5, 0.5], ["Pt", "2h", 0.5, 0.5, 0.3283], ["Pt", "4i", 0, 0.5, 0.156], ["In", "2g", 0, 0, 0.3285]], "relaxed_in": "r²SCAN", "starting_structure": "a calculated one from the Alexandria database"}, "ground_state": {"method": "r²SCAN", "program": "our DFT code", "energy_above_hull_meV_per_atom": 22, "magnetic_order": "antiferromagnetic"}, "notes_on_the_results": {"notes": ["By Löwdin's projections in our DFT code, Pt2's d orbitals hold 9.02 electrons, and dxy + dx²−y² − (dxz + dyz)/2 − dz² is +0.04, with z along the axis of Vzz; Pt3's d orbitals hold 9.04 electrons, and dxy + dx²−y² − (dxz + dyz)/2 − dz² is +0.05, with z along the axis of Vzz; Pt4's d orbitals hold 9.00 electrons, and dxy + dx²−y² − (dxz + dyz)/2 − dz² is +0.07, with z along the axis of Vzz. These counts move charge from anions to cations, so they compare only between sites with like neighbours, and to about 0.03 electron. A positive imbalance makes Vzz more positive, but uneven p orbitals, which aren't counted, often outweigh it.", "The gradient at Pt1, Pt2, Pt3 and Pt4 is what is left of large parts that cancel.", "The gradient at Ni is less sure than the known error says. In our repeats of gradients over 0.3 × 10²¹ V/m² that passed our other checks, our DFT code's and VASP's sizes differed by over a quarter at 17 of 48 sites of Ni, against 4% of the sites of most other elements.", "At Ni and In, a coarser mesh of k-points may change the gradient by up to a quarter, or by 0.04 × 10²¹ V/m² where it is small.", "We haven't compared a gradient at Pt1, Pt2, Pt3 and Pt4 with measurement, so the known error doesn't cover it.", "The gradients are those of the magnetic state, whose order, uneven filling of the orbitals or slight distortion can give a site a gradient or an asymmetry that the structure's symmetry forbids. Where it makes a site's atoms differ, the largest is given. Vzz runs from −8.40 to −7.26 at Pt4. An NQR line leaves out the hyperfine field of that order, which would split it.", "The remaining notes are on the crystal's structure and ground state.", "In its magnetic order, a distortion strains the crystal by up to 0.7% and shifts atoms by up to 0.02 Å, which is averaged out in the structure that is given."]}, "run_times": {"this_property": ["Our DFT code, r²SCAN single point with electric field gradients (24 atoms, 480 k-points, spin-polarised): 9.7 min on 16 vCPUs (Intel Xeon).", "Our DFT code, r²SCAN single point with electric field gradients on a coarser k-mesh as a check (24 atoms, 280 k-points, spin-polarised): 3.6 min on 16 vCPUs (Intel Xeon).", "Our DFT code, r²SCAN single point (24 atoms, 280 k-points, spin-polarised): 1.9 min on 16 vCPUs (AMD EPYC).", "Together these used 4.0 vCPU-hours."]}}